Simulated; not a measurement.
{"formula": "Ca4AlSn3", "space_group": "I4/mcm", "property": "plasma frequency and Fermi velocity", "method": {"name": "r²SCAN", "program": "The DFT code and BoltzTraP2 26.3.1", "known_error": "In our tests on 28 metals, its plasma frequencies missed the measured ones by 13% in the median and were mostly too high, most of all in the magnets Fe and FeSn, at 1.7 and 2.6 times the measured."}, "notes": ["BoltzTraP2 interpolated the bands from 78 irreducible k-points. The sums over the Fermi surface are at 300 K, without spin–orbit coupling. The plasma frequency is Drude's, unscreened. All electrons are taken to have one mean free path λ, which isn't calculated. Correlations that make electrons heavier are left out."], "structure": {"cell": {"a": 12.138, "c": 6.023}, "sites": [["Ca", "16k", 0.0832, 0.2154, 0], ["Al", "4b", 0, 0.5, 0.25], ["Sn", "4a", 0, 0, 0.25], ["Sn", "8h", 0.1459, 0.6459, 0]], "relaxed_in": "r²SCAN", "starting_structure": "a calculated one from the Alexandria database"}, "values": {"plasma_frequency_eV": 2.43, "rms_fermi_velocity_1e5_m_per_s": 7.47, "resistivity_times_mean_free_path_1e-16_ohm_m2": 71.6, "lowest_plasma_frequency_eV": 1.24, "highest_plasma_frequency_eV": 3.82, "resistivity_times_mean_free_path_along_best_axis_1e-16_ohm_m2": 36.6, "resistivity_times_mean_free_path_along_worst_axis_1e-16_ohm_m2": 137}, "ground_state": {"method": "r²SCAN", "program": "dft", "energy_above_hull_meV_per_atom": 26, "magnetic_order": "none"}, "notes_on_the_results": {"notes": ["The plasma frequency is 1.24 eV in the ab plane and 3.82 along c, with a root mean square of 2.43. On their own k-mesh, these sums have 0.11 states per eV and atom at the Fermi level.", "The resistivity times λ is 137 × 10⁻¹⁶ Ω m² in the ab plane and 36.6 along c, with a harmonic mean of 71.6."]}, "run_times": {"this_property": ["r²SCAN single point with band energies, 3 runs (16 atoms, 160 k-points): from 10 s (bands at 26 k-points) to 50 s (bands at 320 k-points) on 16 vCPUs, summing to 79 s.", "BoltzTraP2, band interpolation and Boltzmann transport, 2 runs (16 atoms, 6 bands): 4 s (26 irreducible k-points) and 4 s (78 irreducible k-points) on 4 vCPUs (AMD EPYC).", "Together these used 22 vCPU-minutes."]}}